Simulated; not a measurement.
{"formula": "CrMn6Co5", "space_group": "Cmmm", "property": "relaxed structure and formation energy", "method": {"name": "r²SCAN", "program": "dft", "known_error": "On magnetic metals in our tests, it missed measured formation enthalpies by 0.08 eV per atom and volumes by 2% on average. Its competing phases and elements may have used any of our builds. Put on one zero, their energies agreed within 0.13 meV per atom in nine of ten, but about one magnetic run in fifty ended in another state."}, "notes": ["A learned potential took the relaxation's first steps, and DFT finished it. No distortion of lower symmetry was looked for, except any that an order of spins or orbitals brings, so the crystal may be unstable against one.", "The hull is built from a list of measured and predicted phases of these elements, in the same method. Most of those were relaxed by a learned potential and then loosely by DFT, which in a few left the potential's cell as it was.", "In our tests the cohesive energies of 22 transition metals missed by 0.4 eV per atom on average, and a compound carries its elements' errors in proportion.", "The states at the Fermi level are averaged over about 0.1 eV.", "A label such as Mn1 counts that element's sites, in the structure's order.", "Our list of phases has no other structure of this formula, so none was compared.", "r²SCAN puts the magnetic metals Cr, Fe and Co too low in energy beside many of their compounds, so one that has been made can seem unstable, most of all where that element is among its competing phases. In our tests, the formation energies of CoSb, Co₂P, Zr₂Co, HfCo₂, FeGe, FeSi and Cr₃Si lay about 0.1 to 0.2 eV per atom above measured ones, but those of Pt's alloys with Cr or Fe (CrPt₃, FePt, FePt₃ and Fe₃Pt) lay about as far below.", "r²SCAN can give a metal moments that are too large, or that the real one lacks, and can choose the wrong order.", "r²SCAN's large moments on Mn made several metals' volumes over 5% too large in our tests."], "structure": {"cell": {"a": 4.058, "b": 12.169, "c": 5.752}, "sites": [["Cr", "2a", 0, 0, 0], ["Mn", "4l", 0, 0.5, 0.2576], ["Mn", "8n", 0, 0.1696, 0.253], ["Co", "2d", 0, 0, 0.5], ["Co", "4i", 0, 0.3344, 0], ["Co", "4j", 0, 0.3349, 0.5]], "relaxed_in": "r²SCAN", "before_relaxation": {"source": "a calculated one from the Alexandria database", "space_group": "Cmmm", "cell": {"a": 4.053, "b": 12.159, "c": 5.73}, "sites": [["Cr", "2a", 0, 0, 0], ["Mn", "4l", 0, 0.5, 0.2515], ["Mn", "8n", 0, 0.1676, 0.2508], ["Co", "2d", 0, 0, 0.5], ["Co", "4i", 0, 0.3333, 0], ["Co", "4j", 0, 0.3345, 0.5]]}}, "values": {"formation_energy_eV_per_atom": -0.152, "energy_above_hull_meV_per_atom": 30, "cohesive_energy_eV_per_atom": 4.03, "band_gap_eV": 0.0, "states_at_fermi_level_per_eV_per_atom": 0.61, "unenhanced_sommerfeld_coefficient_mJ_per_K2_per_mol_of_atoms": 1.43, "density_g_per_cm3": 7.91, "volume_Å3_per_atom": 11.84, "magnetic_order": "ferrimagnetic", "kind_of_order_is_decided_in_this_method": true, "net_moment_μB_per_formula_unit": 21.28, "dimensions_of_bonding": 3, "is_polar": false, "nearest_neighbours_Å": {"Mn–Co": 2.45, "Cr–Mn": 2.51}, "neighbours": {"Cr": "8 Mn (4 at 2.51 and 4 at 2.53 Å) and 6 Co (4 at 2.86 and 2 at 2.88 Å)", "Mn1": "6 Co (2 at 2.45, 2 at 2.46 and 2 at 2.50 Å), 2 Cr at 2.51 Å and 6 Mn (1 at 2.79, 4 at 2.89 and 1 at 2.96 Å)", "Mn2": "7 Co at 2.46 to 2.51 Å, 1 Cr at 2.53 Å and 6 Mn at 2.82 to 2.91 Å", "Co1": "8 Mn (4 at 2.46 and 4 at 2.51 Å), 4 Co at 2.86 Å and 2 Cr at 2.88 Å", "Co2": "8 Mn (2 at 2.48 and 6 at 2.50 Å), 2 Cr at 2.86 Å and 4 Co (2 at 2.88 and 2 at 2.89 Å)", "Co3": "8 Mn (2 at 2.45, 2 at 2.46 and 4 at 2.48 Å) and 6 Co (2 at 2.86, 2 at 2.88 and 2 at 2.90 Å)"}, "lowest_mixture_of_other_formulas": [{"formula": "Mn2Co", "space_group": "I4/mmm", "share_of_atoms": 0.583, "formation_energy_eV_per_atom": -0.227, "structure_is_from": "our own calculations"}, {"formula": "MnCo2", "space_group": "Cmmm", "share_of_atoms": 0.333, "formation_energy_eV_per_atom": -0.151, "structure_is_from": "our own calculations"}, {"formula": "Cr", "share_of_atoms": 0.083}], "energy_above_that_mixture_meV_per_atom": 30}, "notes_on_the_results": {"notes": ["The formation energy is relative to antiferromagnetic bcc Cr, antiferromagnetic δ-Mn (lower in r²SCAN than its usual form) and ferromagnetic fcc Co (lower in r²SCAN than its usual form).", "The relaxed crystal is itself among the listed phases, one from Alexandria."]}, "run_times": {"relaxation_and_ground_state": ["The learned potential PET-OMat, first guess at the structure, which DFT may not use (12 atoms): 9 s on 4 vCPUs (AMD EPYC).", "r²SCAN single point (12 atoms, 72 k-points, spin-polarised): 6.4 min on 4 vCPUs (AMD EPYC).", "r²SCAN relaxation, 3 runs (spin-polarised): from 15 s (12 atoms, 270 k-points, 5 steps) to 85 s (24 atoms, 140 k-points, 14 steps) on 16 vCPUs (AMD EPYC), summing to 2.1 min.", "r²SCAN single point, 75 runs (spin-polarised): from 10 s to 55 s (both of those: 12 atoms, 320 k-points, light settings) on 16 vCPUs (AMD EPYC), summing to 26 min.", "r²SCAN single point with band energies (12 atoms, 576 k-points, bands at 261 k-points, spin-polarised): 38 s on 16 vCPUs (AMD EPYC).", "Together these used 8.1 vCPU-hours."]}}